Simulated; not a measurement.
{"formula": "C11H8HgI3N3O", "space_group": "C2/m", "property": "orbital make-up of the electronic states", "method": {"name": "r²SCAN+rVV10, with Löwdin's projections of the states", "program": "our DFT code", "known_error": "In our tests on 61 crystals, our DFT code and VASP agreed within 0.05 eV on a centre and 1 point on a share nine times in ten, but another choice of orbitals often changes a share by 10 to 60% of itself, and typically moves a centre by 0.1 eV, or by 0.3 for an early metal's d and 0.7 for a metal's p."}, "notes": ["Our DFT code projects the states on free atoms' orbitals, made orthogonal by Löwdin's method, and our own script averages over energy, so counts and shares are approximate.", "A shell's centre is the mean energy of the middle 80% of its filled states, over all its element's atoms, and its marks are the means around their 10% and 90% points. Its count includes its share of the bonds, so a formally empty shell has one too.", "What a shell has below the lowest energy that is counted, as in the 2s bands of N, O and F, is left out, so its count can be short.", "Energies are from the valence-band top, and states are counted down to −12 eV, or −17 for Hg 5d. A shell may have gaps between its marks, so its centre is a mean and needn't be a level. Weight in a distant band can pull a mark far out, and the centre too.", "The shares of the highest filled and the lowest empty state are means over any states that are degenerate with them. Those within 0.3 eV can differ, since a flatter band nearby can outweigh that state.", "The rest of the states lies in shells that aren't named, such as most elements' outer s, or in no orbital, as between the atoms. Most metals' empty p shells aren't projected on, so their neighbours' counts and shares take in part of that weight.", "These states are calculated without spin–orbit coupling, which would split Hg 5d and I 5p.", "The remaining notes are on the crystal's structure and ground state.", "In a crystal of molecules, the gap in r²SCAN+rVV10 was typically 35 to 45% narrower than by G₀W₀ in our tests."], "values": {"filled_shells": {"Hg 5d": {"electrons_per_atom": 9.9, "centre_eV": -6.49, "lower_mark_eV": -6.9, "upper_mark_eV": -5.5}, "C 2p": {"electrons_per_atom": 2.6, "centre_eV": -5.17, "lower_mark_eV": -9.2, "upper_mark_eV": -1.2}, "O 2p": {"electrons_per_atom": 4.6, "centre_eV": -3.16, "lower_mark_eV": -6.4, "upper_mark_eV": -0.7}, "N 2p": {"electrons_per_atom": 3.4, "centre_eV": -5.13, "lower_mark_eV": -9.6, "upper_mark_eV": -1.3}, "H 1s": {"electrons_per_atom": 0.6, "centre_eV": -6.26, "lower_mark_eV": -9.4, "upper_mark_eV": -3.3}, "I 5p": {"electrons_per_atom": 5.3, "centre_eV": -1.68, "lower_mark_eV": -4.0, "upper_mark_eV": -0.8}}, "shares_within_0.3_eV_of_the_valence_band_top_percent": {"C 2p": 60, "I 5p": 19, "N 2p": 13, "O 2p": 7, "the rest": 1}, "shares_within_0.3_eV_of_the_conduction_band_bottom_percent": {"N 2p": 34, "C 2p": 32, "I 5p": 12, "O 2p": 4, "the rest": 18}, "shares_of_the_highest_filled_state_percent": {"C 2p": 64, "I 5p": 15, "N 2p": 14, "O 2p": 6, "the rest": 1}, "shares_of_the_lowest_empty_state_percent": {"C 2p": 42, "N 2p": 41, "O 2p": 6, "I 5p": 3, "the rest": 9}}, "structure": {"cell": {"a": 13.85, "b": 6.655, "c": 17.432, "beta": 103.19}, "sites": [["Hg", "4i", 0.1575, 0, 0.4506], ["C", "4i", 0.1379, 0, 0.8611], ["C", "4i", 0.1478, 0, 0.9423], ["C", "4i", 0.1977, 0, 0.2651], ["C", "4i", 0.1986, 0, 0.1216], ["C", "4i", 0.2199, 0, 0.8275], ["C", "4i", 0.2432, 0, 0.9911], ["C", "4i", 0.2518, 0, 0.2071], ["C", "4i", 0.314, 0, 0.8773], ["C", "4i", 0.3266, 0, 0.9583], ["C", "4i", 0.3428, 0, 0.3596], ["C", "4i", 0.396, 0, 0.301], ["O", "4i", 0.1081, 0, 0.1018], ["N", "4i", 0.2443, 0, 0.3413], ["N", "4i", 0.2627, 0, 0.0731], ["N", "4i", 0.3511, 0, 0.2254], ["H", "4i", 0.0639, 0, 0.8233], ["H", "4i", 0.0831, 0, 0.9669], ["H", "4i", 0.1173, 0, 0.2502], ["H", "4i", 0.2109, 0, 0.7641], ["H", "4i", 0.3352, 0, 0.1018], ["H", "4i", 0.3798, 0, 0.4216], ["H", "4i", 0.4001, 0, 0.9969], ["H", "4i", 0.4764, 0, 0.3163], ["I", "4i", 0.0299, 0, 0.6281], ["I", "4i", 0.3105, 0, 0.577], ["I", "4i", 0.4413, 0, 0.8309]], "relaxed_in": "r²SCAN+rVV10", "starting_structure": "a measured one from the Crystallography Open Database"}, "ground_state": {"method": "r²SCAN+rVV10", "program": "our DFT code", "energy_above_hull_meV_per_atom": 258, "magnetic_order": "none"}, "run_times": {"this_property": ["Our DFT code, r²SCAN+rVV10 single point with density of states (54 atoms, 75 k-points, 400-point k-mesh for the density of states): 3.8 min on 16 vCPUs (Intel Xeon)."]}}